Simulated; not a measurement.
{"formula": "KBe2AlF8", "space_group": "R-3m", "property": "refractive index and optical absorption", "method": {"name": "r²SCAN by independent particles, moved to HSE06's gap, without excitons, local fields, phonons or spin–orbit coupling", "program": "dft", "known_error": "In our tests on 54 crystals with direct gaps over 1.2 eV, it missed the refractive index measured below the gap by 3% on average, while Abbe numbers were about a quarter too high, and absorption near the edge was often only half the measured."}, "notes": ["The onsets rest on HSE06's gap, which is too narrow in such halides, and leave out excitons, which lower a real edge and so take back part of that error. In our tests on five, that gap lay from 1.5 eV under the measured edge of absorption to 0.3 above it.", "The remaining notes are on the crystal's structure and ground state.", "The gap of a halide in r²SCAN is typically 25 to 35% too narrow, by our tests."], "structure": {"cell": {"a": 5.012, "c": 22.678}, "sites": [["K", "3a", 0, 0, 0], ["Be", "6c", 0, 0, 0.2391], ["Al", "3b", 0, 0, 0.5], ["F", "6c", 0, 0, 0.3044], ["F", "18h", 0.1666, 0.8334, 0.4534]], "relaxed_in": "r²SCAN", "starting_structure": "a calculated one from the Alexandria database"}, "values": {"refractive_index_at_long_wavelengths": 1.32, "electronic_permittivity": 1.73, "refractive_index_at_589_nm": 1.32, "birefringence_at_long_wavelengths": 0.001, "birefringence_at_589_nm": 0.001, "abbe_number": 140, "onset_of_direct_absorption_at_1_per_μm_eV": 9.16, "onset_above_band_gap_eV": 0.17, "onset_of_direct_absorption_at_10_per_μm_eV": 10.8, "direct_absorption_at_589_nm_per_μm": 0, "efficiency_of_an_ideal_solar_cell_0.5_μm_thick_by_direct_absorption_percent": 0.0}, "ground_state": {"method": "r²SCAN", "program": "dft", "energy_above_hull_meV_per_atom": 38, "magnetic_order": "none"}, "notes_on_the_results": {"notes": ["Every transition is moved up by 1.37 eV, which makes the least direct gap 9.11 eV, as in HSE06. The band gap in HSE06 is 8.99 eV, and without phonons nothing is absorbed between the two.", "The transition across r²SCAN's least direct gap, at Γ, is allowed: its Kane energy 2|p|²/m is 1.04 eV, as a mean over polarisations (1.6 across c and 0.00 along c). That is summed over the 2 transitions within about 0.03 eV of the lowest.", "Some polarisation reaches 1 per μm at 9.13 eV, and at 9.94 eV all of them do, a spread of 0.81 eV. By axis, it is first reached at 9.13 eV across c and 9.94 eV along c.", "Up to 16 eV, the mean ε₂, smoothed by 0.1 eV, has a peak of 0.98 at 13.4 eV."]}, "run_times": {"this_property": ["HSE06 single point with band energies (12 atoms, 32 k-points, bands at 1 k-point): 6 s on 16 vCPUs (Intel Xeon).", "r²SCAN single point with independent-particle optics (12 atoms, 108 k-points, 80 bands, k·p interpolation between the k-points): 29 s on 4 vCPUs (Intel Xeon).", "r²SCAN single point with independent-particle optics (12 atoms, 108 k-points, 1 k-point for the optics, 30 empty bands): 8 s on 4 vCPUs (Intel Xeon).", "Together these used 4.1 vCPU-minutes."]}}